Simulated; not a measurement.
{"material": "amorphous Al₂Mg₂O₅ on Si₃Ge", "family": "amorphous insulators on silicon, germanium and other cubic channels", "design": {"channel": "Si3Ge", "host": "Mg", "guest": "Al", "share": 0.5, "nitrogen": 0}, "what": "one periodic stack of amorphous Al₂Mg₂O₅ and Si₃Ge(001), with two interfaces", "formula": "Al32Mg32Ge24O96Si64", "method": "A stack is periodic, with two abrupt interfaces on Si₃Ge(001), and has no native oxide, interlayer, hydrogen or fixed charge. The insulator has just enough extra anions to take the electrons of the faces' cut bonds. The channel is an unstrained, ordered cell of eight atoms, and not a random alloy. The insulator was melted and quenched between the faces by the learned potential PET-MAD, with every mass set to 25 u, under restraints that keep the channel whole, its back bonds free of anions, the anions apart and the film unpolarised. Then r²SCAN relaxed it for up to about eight steps at one k-point, with the channel's inner planes held, and lined up the two sides by the potentials at their atoms. The insulator's edges are medians over 6 cells of the glass alone, which PET-MAD quenched and r²SCAN relaxed. They are from PBE0 with 1/ε∞ of exact exchange, in one snapshot of PET-MAD's zero-point and 300 K vibrations. The channel's edges are HSE06's at r²SCAN's lattice, with the valence edge raised as spin–orbit coupling raises r²SCAN's. The code is our DFT code, but for the channel's lattice and spin–orbit shift and the glass's ε∞, which are VASP's.", "check_against_measurements": {"summary": "This method failed its check, against internal photoemission from one group on 12 channels and photoemission from seven groups on silicon. Between channels, a change in the insulator's conduction edge over the channel's valence edge was 0.68 eV off (root mean square), where 0.5 was allowed and predicting no change gives 0.70. A change of insulator was 0.69 eV off for electrons, against 0.64, and 0.87 for holes, against 0.92. Without silica, both were about twice as far off as predicting no change. Against internal photoemission, the conduction edges of insulators other than silica lay 0.5 eV too low on silicon, on average, and 0.5 eV too high on germanium. Barriers for holes were 0.7 eV too high on average, and Al₂O₃'s and HfO₂'s on silicon 0.9 to 2.3 eV too high. Nine of the alloy channels weren't compared, SiGe among them. The channel's gap, which the barrier for electrons subtracts, is unchecked, as are the density, the permittivity and the bonds.", "properties": {}}, "caveats": ["The potential feels no long-range field, and it sets where the ions near the interface end up, and so the interface's dipole. Melting eight pairs again in r²SCAN moved their mean barriers by up to 0.7 eV, and the standard errors leave that out.", "A stack has a gap if r²SCAN gives it over 0.3 eV at its one k-point. The others are averaged in, and the mean is unsound if they are the majority.", "By our own rule, a cell is partly crystallised if its cations' strongest Bragg peak is over half a perfect crystal's. Glassy ones have 0.15 to 0.4 of it, and some lie between.", "The hybrid's gaps of these glasses can miss those of real films by about 2 eV either way. Silica's is 9.9 eV against a measured 8.9 (Afanas'ev and Stesmans, 2000)."], "against_photoemission": "This very pair wasn't compared. In the check's Al₂O₃ on Si, the insulator's conduction edge over the channel's valence edge is 1.37 eV below the median of 4 series of measurements (whose values span 0.6 eV), and the barrier for holes is 1.87 eV above the median of 6 series of measurements (whose values span 1.0 eV). In the check's Al₂Hf₂O₇ on Si, the insulator's conduction edge over the channel's valence edge is 0.76 eV below one group's measured value, and the barrier for holes is 1.77 eV above one group's measured value. In the check's AlLaO₃ on Si, the insulator's conduction edge over the channel's valence edge is within 0.1 eV of one group's measured value, and the barrier for holes is 0.36 eV above what follows from that group's gap of the insulator. In the check's MgO on Si, the insulator's conduction edge over the channel's valence edge is 0.80 eV below one group's measured value, and the barrier for holes is 0.31 eV above what follows from that group's gap of the insulator. This design may miss by another amount.", "this_stack": {"electron_barrier_ev": 1.798, "hole_barrier_ev": 3.881, "r2scan_gap_at_one_k_point_ev": 1.106}, "mean_of_all_stacks": {"electron_barrier_ev": 1.688, "hole_barrier_ev": 3.988, "percent_with_a_gap": 100.0}, "partly_crystallised": false, "strongest_bragg_peak_of_the_cations": 0.151, "mean_atom_of_the_channel_faces": {"bonds_to_insulator_anions": 2.0, "bonds_to_insulator_cations": 0.125, "bonds_along_the_face": 0.0, "share_with_under_four_bonds": 0.0}, "largest_force_left_ev_angstrom": 0.082, "quench_ps": 13.8, "structure_from_learned_potential": {"lattice_angstrom": [[10.99, 0.0, 0.0], [0.0, 10.99, 0.0], [0.0, 0.0, 32.997]], "sites_fractional": [["Si", 0.9849, 0.9898, 0.416], ["Si", 0.2813, 0.2614, 0.4073], ["Si", 0.9979, 0.4901, 0.4204], ["Si", 0.268, 0.7958, 0.4219], ["Si", 0.4771, 0.0005, 0.4205], ["Si", 0.7877, 0.2829, 0.423], ["Si", 0.4817, 0.4794, 0.4188], ["Si", 0.7815, 0.7793, 0.4209], ["Ge", 0.1269, 0.3781, 0.3755], ["Si", 0.3868, 0.122, 0.3695], ["Ge", 0.127, 0.8807, 0.3747], ["Si", 0.3727, 0.6333, 0.3819], ["Ge", 0.6336, 0.3775, 0.3795], ["Si", 0.8786, 0.1365, 0.3781], ["Ge", 0.6256, 0.88, 0.3818], ["Si", 0.8863, 0.6342, 0.3789], ["Si", 0.002, 0.2508, 0.3336], ["Ge", 0.2511, 0.0028, 0.331], ["Si", 0.0043, 0.7506, 0.3335], ["Ge", 0.2543, 0.5097, 0.3345], ["Si", 0.5101, 0.2551, 0.3329], ["Ge", 0.7494, 0.0049, 0.3358], ["Si", 0.5017, 0.7515, 0.337], ["Ge", 0.7566, 0.5072, 0.3355], ["Si", 0.1236, 0.1264, 0.2914], ["Si", 0.3764, 0.3736, 0.2914], ["Si", 0.1236, 0.6264, 0.2914], ["Si", 0.3764, 0.8736, 0.2914], ["Si", 0.6236, 0.1264, 0.2914], ["Si", 0.8764, 0.3736, 0.2914], ["Si", 0.6236, 0.6264, 0.2914], ["Si", 0.8764, 0.8736, 0.2914], ["Si", 0.9986, 0.0014, 0.2507], ["Si", 0.2514, 0.2486, 0.2507], ["Si", 0.9986, 0.5014, 0.2507], ["Si", 0.2514, 0.7486, 0.2507], ["Si", 0.4986, 0.0014, 0.2507], ["Si", 0.7514, 0.2486, 0.2507], ["Si", 0.4986, 0.5014, 0.2507], ["Si", 0.7514, 0.7486, 0.2507], ["Ge", 0.1236, 0.3736, 0.2091], ["Si", 0.3764, 0.1264, 0.2091], ["Ge", 0.1236, 0.8736, 0.2091], ["Si", 0.3764, 0.6264, 0.2091], ["Ge", 0.6236, 0.3736, 0.2091], ["Si", 0.8764, 0.1264, 0.2091], ["Ge", 0.6236, 0.8736, 0.2091], ["Si", 0.8764, 0.6264, 0.2091], ["Si", 0.9986, 0.2486, 0.1665], ["Ge", 0.2514, 0.0014, 0.1665], ["Si", 0.9986, 0.7486, 0.1665], ["Ge", 0.2514, 0.5014, 0.1665], ["Si", 0.4986, 0.2486, 0.1665], ["Ge", 0.7514, 0.0014, 0.1665], ["Si", 0.4986, 0.7486, 0.1665], ["Ge", 0.7514, 0.5014, 0.1665], ["Si", 0.1236, 0.1264, 0.1249], ["Si", 0.3764, 0.3736, 0.1249], ["Si", 0.1236, 0.6264, 0.1249], ["Si", 0.3764, 0.8736, 0.1249], ["Si", 0.6236, 0.1264, 0.1249], ["Si", 0.8764, 0.3736, 0.1249], ["Si", 0.6236, 0.6264, 0.1249], ["Si", 0.8764, 0.8736, 0.1249], ["Si", 0.0002, 0.9996, 0.0839], ["Si", 0.2509, 0.2511, 0.0835], ["Si", 0.9998, 0.4965, 0.0858], ["Si", 0.2512, 0.7569, 0.0828], ["Si", 0.4964, 0.0025, 0.0825], ["Si", 0.7463, 0.2571, 0.0845], ["Si", 0.4934, 0.5073, 0.0834], ["Si", 0.7473, 0.757, 0.0858], ["Ge", 0.1228, 0.3752, 0.0418], ["Si", 0.3738, 0.1309, 0.0404], ["Ge", 0.1165, 0.8706, 0.0383], ["Si", 0.3891, 0.6488, 0.0411], ["Ge", 0.6117, 0.3761, 0.041], ["Si", 0.8817, 0.1379, 0.047], ["Ge", 0.6269, 0.8783, 0.0408], ["Si", 0.8799, 0.6332, 0.05], ["Si", 0.0096, 0.2354, 0.0006], ["Ge", 0.2267, 0.0243, 0.9974], ["Si", 0.0073, 0.7173, 0.0003], ["Ge", 0.2368, 0.5334, 0.0076], ["Si", 0.522, 0.2246, 0.998], ["Ge", 0.7511, 0.0269, 0.0034], ["Si", 0.5283, 0.7545, 0.992], ["Ge", 0.732, 0.537, 0.0088], ["O", 0.6514, 0.1112, 0.7412], ["Mg", 0.4437, 0.9426, 0.9107], ["O", 0.6183, 0.5117, 0.5428], ["O", 0.3907, 0.3373, 0.7677], ["O", 0.7617, 0.2443, 0.4697], ["O", 0.8241, 0.7076, 0.8239], ["Mg", 0.4428, 0.946, 0.6325], ["O", 0.6521, 0.0764, 0.544], ["Mg", 0.2428, 0.8807, 0.7086], ["O", 0.3932, 0.3513, 0.4283], ["O", 0.076, 0.2904, 0.5032], ["Al", 0.1885, 0.5791, 0.8244], ["Al", 0.7121, 0.9729, 0.7224], ["Mg", 0.6527, 0.5358, 0.7908], ["O", 0.7951, 0.6007, 0.8911], ["Al", 0.2419, 0.1278, 0.9081], ["Mg", 0.9545, 0.2475, 0.7638], ["Al", 0.2403, 0.7947, 0.6114], ["Al", 0.2431, 0.3786, 0.7829], ["Al", 0.1596, 0.1479, 0.4962], ["O", 0.1453, 0.1134, 0.6621], ["O", 0.8128, 0.7694, 0.6531], ["Al", 0.1682, 0.1567, 0.6116], ["O", 0.0913, 0.1399, 0.8869], ["O", 0.8916, 0.3905, 0.4354], ["O", 0.3226, 0.5193, 0.6861], ["O", 0.8025, 0.0054, 0.6783], ["Al", 0.8418, 0.3278, 0.8483], ["O", 0.8002, 0.4651, 0.8218], ["Al", 0.3717, 0.3699, 0.9355], ["Al", 0.9706, 0.256, 0.5924], ["O", 0.6372, 0.367, 0.7651], ["Mg", 0.3207, 0.0141, 0.5499], ["Mg", 0.1203, 0.325, 0.8758], ["O", 0.4062, 0.6165, 0.5374], ["O", 0.0516, 0.6146, 0.8428], ["O", 0.9622, 0.9404, 0.806], ["Al", 0.9756, 0.9371, 0.7499], ["O", 0.3349, 0.6305, 0.8402], ["O", 0.8145, 0.5235, 0.963], ["O", 0.7378, 0.7204, 0.4615], ["O", 0.6184, 0.7936, 0.5442], ["O", 0.9613, 0.4055, 0.8764], ["O", 0.7266, 0.4939, 0.6249], ["O", 0.4601, 0.4419, 0.8988], ["O", 0.9408, 0.2711, 0.9589], ["Mg", 0.7234, 0.198, 0.582], ["O", 0.5241, 0.4566, 0.8257], ["Mg", 0.7071, 0.6469, 0.5113], ["O", 0.5715, 0.2784, 0.6001], ["O", 0.9214, 0.2084, 0.8227], ["Al", 0.4846, 0.4817, 0.5114], ["O", 0.8562, 0.3091, 0.5582], ["O", 0.4841, 0.2647, 0.9522], ["O", 0.3208, 0.8299, 0.6566], ["O", 0.8178, 0.8881, 0.7519], ["Al", 0.7627, 0.9122, 0.6363], ["O", 0.1705, 0.9991, 0.5211], ["O", 0.5527, 0.6473, 0.6959], ["O", 0.509, 0.3092, 0.5104], ["O", 0.0944, 0.1213, 0.9826], ["O", 0.1424, 0.537, 0.5404], ["O", 0.9185, 0.7529, 0.9638], ["Mg", 0.169, 0.1128, 0.765], ["O", 0.3225, 0.1153, 0.6006], ["O", 0.6974, 0.8947, 0.8356], ["O", 0.0004, 0.0896, 0.7384], ["Al", 0.5256, 0.3144, 0.7994], ["O", 0.3483, 0.7644, 0.7371], ["Mg", 0.7831, 0.4743, 0.5681], ["Al", 0.2839, 0.5488, 0.5655], ["O", 0.8838, 0.8877, 0.4299], ["Mg", 0.4692, 0.0344, 0.737], ["Al", 0.2944, 0.1314, 0.6819], ["O", 0.1164, 0.6262, 0.9863], ["O", 0.0531, 0.0266, 0.4593], ["O", 0.3146, 0.4206, 0.499], ["O", 0.8252, 0.9411, 0.5873], ["O", 0.5266, 0.5273, 0.4623], ["O", 0.5773, 0.6647, 0.8631], ["Al", 0.3735, 0.273, 0.4829], ["Mg", 0.2577, 0.41, 0.6403], ["O", 0.1713, 0.0375, 0.8188], ["O", 0.2466, 0.4166, 0.8389], ["O", 0.4701, 0.8259, 0.9557], ["Mg", 0.8643, 0.3978, 0.927], ["Al", 0.5105, 0.7482, 0.7347], ["O", 0.0904, 0.8467, 0.6148], ["Mg", 0.4159, 0.2595, 0.5666], ["Al", 0.8232, 0.8591, 0.8051], ["O", 0.2801, 0.0192, 0.9466], ["Mg", 0.2652, 0.6161, 0.7296], ["Mg", 0.6344, 0.4909, 0.8781], ["Al", 0.4658, 0.7284, 0.8304], ["O", 0.1282, 0.2823, 0.7715], ["O", 0.2477, 0.2022, 0.452], ["O", 0.6483, 0.6637, 0.9788], ["Al", 0.0998, 0.8915, 0.4895], ["O", 0.613, 0.9297, 0.6165], ["Al", 0.3271, 0.0017, 0.8305], ["Mg", 0.553, 0.47, 0.5982], ["Mg", 0.7653, 0.3563, 0.6593], ["O", 0.3684, 0.8535, 0.578], ["O", 0.3188, 0.4769, 0.9674], ["O", 0.4464, 0.0698, 0.6744], ["O", 0.5448, 0.6898, 0.7839], ["Al", 0.9001, 0.5723, 0.8481], ["O", 0.3629, 0.4228, 0.5893], ["O", 0.3753, 0.8957, 0.4331], ["O", 0.8621, 0.5443, 0.5218], ["Mg", 0.9998, 0.9338, 0.5703], ["Mg", 0.6747, 0.6513, 0.6505], ["Al", 0.7555, 0.9718, 0.9057], ["Mg", 0.59, 0.216, 0.8952], ["Mg", 0.4047, 0.656, 0.6568], ["Mg", 0.9632, 0.1038, 0.9299], ["O", 0.525, 0.6538, 0.6125], ["Al", 0.7133, 0.746, 0.8634], ["O", 0.2588, 0.6368, 0.6096], ["O", 0.7397, 0.8121, 0.9118], ["O", 0.4134, 0.8687, 0.8495], ["O", 0.0628, 0.8472, 0.7159], ["O", 0.8178, 0.0176, 0.9547], ["O", 0.8427, 0.2815, 0.7158], ["O", 0.7325, 0.3318, 0.8905], ["Mg", 0.5734, 0.0316, 0.8336], ["O", 0.6322, 0.132, 0.9909], ["O", 0.3112, 0.1795, 0.5227], ["Mg", 0.506, 0.2193, 0.6505], ["O", 0.6086, 0.0361, 0.8979], ["Mg", 0.0098, 0.6393, 0.5155], ["O", 0.1867, 0.7834, 0.4629], ["Mg", 0.986, 0.8108, 0.6622], ["Mg", 0.6207, 0.1678, 0.4946], ["O", 0.0667, 0.5212, 0.4637], ["O", 0.8888, 0.0258, 0.8809], ["Mg", 0.4411, 0.3951, 0.7094], ["Al", 0.3933, 0.4849, 0.8537], ["O", 0.4346, 0.0413, 0.7944], ["Al", 0.0045, 0.0648, 0.8424], ["O", 0.0067, 0.8152, 0.5231], ["O", 0.3436, 0.2826, 0.6733], ["O", 0.5076, 0.0887, 0.4583], ["O", 0.1156, 0.3146, 0.6118], ["Mg", 0.9342, 0.1421, 0.6815], ["Al", 0.4852, 0.73, 0.5667], ["Al", 0.7938, 0.6805, 0.9399], ["O", 0.2816, 0.0469, 0.7273], ["O", 0.5763, 0.8905, 0.7242], ["O", 0.5737, 0.2122, 0.8356], ["O", 0.2015, 0.5325, 0.7738], ["Al", 0.1556, 0.4331, 0.5], ["O", 0.8613, 0.2288, 0.6317], ["O", 0.0417, 0.1125, 0.5816], ["Mg", 0.8925, 0.3568, 0.5001], ["Al", 0.6881, 0.262, 0.7295], ["Al", 0.6755, 0.9323, 0.5645], ["O", 0.3573, 0.0785, 0.8767], ["O", 0.251, 0.2862, 0.9162], ["O", 0.6042, 0.3179, 0.6873]]}, "structure_after_r2scan": {"lattice_angstrom": [[10.99, 0.0, 0.0], [0.0, 10.99, 0.0], [0.0, 0.0, 32.997]], "sites_fractional": [["Si", 0.9811, 0.9801, 0.4139], ["Si", 0.2729, 0.2587, 0.4048], ["Si", 0.9888, 0.4778, 0.4187], ["Si", 0.2655, 0.7915, 0.4192], ["Si", 0.4643, 0.0049, 0.4171], ["Si", 0.7792, 0.2717, 0.4197], ["Si", 0.4758, 0.4723, 0.4187], ["Si", 0.7773, 0.7707, 0.4202], ["Ge", 0.1216, 0.3762, 0.3737], ["Si", 0.3793, 0.1236, 0.3661], ["Ge", 0.124, 0.8752, 0.3727], ["Si", 0.3731, 0.6311, 0.382], ["Ge", 0.6285, 0.3751, 0.3785], ["Si", 0.8777, 0.1304, 0.3768], ["Ge", 0.6223, 0.8806, 0.3828], ["Si", 0.883, 0.6293, 0.3787], ["Si", 0.9993, 0.2476, 0.3325], ["Ge", 0.2474, 0.999, 0.3294], ["Si", 0.0001, 0.7458, 0.3326], ["Ge", 0.2541, 0.5088, 0.3342], ["Si", 0.5084, 0.2544, 0.3316], ["Ge", 0.7476, 0.0017, 0.3352], ["Si", 0.5005, 0.7512, 0.3368], ["Ge", 0.7551, 0.5042, 0.3348], ["Si", 0.1236, 0.1264, 0.2914], ["Si", 0.3764, 0.3736, 0.2914], ["Si", 0.1236, 0.6264, 0.2914], ["Si", 0.3764, 0.8736, 0.2914], ["Si", 0.6236, 0.1264, 0.2914], ["Si", 0.8764, 0.3736, 0.2914], ["Si", 0.6236, 0.6264, 0.2914], ["Si", 0.8764, 0.8736, 0.2914], ["Si", 0.9986, 0.0014, 0.2507], ["Si", 0.2514, 0.2486, 0.2507], ["Si", 0.9986, 0.5014, 0.2507], ["Si", 0.2514, 0.7486, 0.2507], ["Si", 0.4986, 0.0014, 0.2507], ["Si", 0.7514, 0.2486, 0.2507], ["Si", 0.4986, 0.5014, 0.2507], ["Si", 0.7514, 0.7486, 0.2507], ["Ge", 0.1236, 0.3736, 0.2091], ["Si", 0.3764, 0.1264, 0.2091], ["Ge", 0.1236, 0.8736, 0.2091], ["Si", 0.3764, 0.6264, 0.2091], ["Ge", 0.6236, 0.3736, 0.2091], ["Si", 0.8764, 0.1264, 0.2091], ["Ge", 0.6236, 0.8736, 0.2091], ["Si", 0.8764, 0.6264, 0.2091], ["Si", 0.9986, 0.2486, 0.1665], ["Ge", 0.2514, 0.0014, 0.1665], ["Si", 0.9986, 0.7486, 0.1665], ["Ge", 0.2514, 0.5014, 0.1665], ["Si", 0.4986, 0.2486, 0.1665], ["Ge", 0.7514, 0.0014, 0.1665], ["Si", 0.4986, 0.7486, 0.1665], ["Ge", 0.7514, 0.5014, 0.1665], ["Si", 0.1236, 0.1264, 0.1249], ["Si", 0.3764, 0.3736, 0.1249], ["Si", 0.1236, 0.6264, 0.1249], ["Si", 0.3764, 0.8736, 0.1249], ["Si", 0.6236, 0.1264, 0.1249], ["Si", 0.8764, 0.3736, 0.1249], ["Si", 0.6236, 0.6264, 0.1249], ["Si", 0.8764, 0.8736, 0.1249], ["Si", 0.0015, 0.9966, 0.0836], ["Si", 0.25, 0.2499, 0.0831], ["Si", 0.0013, 0.4935, 0.0854], ["Si", 0.2515, 0.7535, 0.0822], ["Si", 0.4978, 0.9991, 0.0828], ["Si", 0.7468, 0.2547, 0.0841], ["Si", 0.4945, 0.5036, 0.0833], ["Si", 0.7495, 0.7537, 0.0856], ["Ge", 0.1192, 0.3689, 0.0397], ["Si", 0.3712, 0.1239, 0.0408], ["Ge", 0.1126, 0.8628, 0.0371], ["Si", 0.386, 0.6392, 0.0404], ["Ge", 0.6089, 0.3691, 0.0402], ["Si", 0.8788, 0.131, 0.0464], ["Ge", 0.6246, 0.8709, 0.0407], ["Si", 0.8792, 0.6272, 0.0493], ["Si", 0.0059, 0.2237, 0.9991], ["Ge", 0.2248, 0.0153, 0.998], ["Si", 0.0043, 0.7061, 0.9982], ["Ge", 0.2358, 0.5247, 0.0055], ["Si", 0.5181, 0.2138, 0.9981], ["Ge", 0.7462, 0.0193, 0.0039], ["Si", 0.5264, 0.7412, 0.993], ["Ge", 0.7326, 0.5255, 0.0094], ["O", 0.6282, 0.0729, 0.7376], ["Mg", 0.4312, 0.9208, 0.9112], ["O", 0.5947, 0.4828, 0.5422], ["O", 0.3706, 0.3024, 0.7668], ["O", 0.7513, 0.2257, 0.4657], ["O", 0.8077, 0.6812, 0.8231], ["Mg", 0.4289, 0.8955, 0.6343], ["O", 0.6388, 0.0432, 0.5403], ["Mg", 0.2192, 0.8427, 0.7082], ["O", 0.3856, 0.347, 0.4241], ["O", 0.0629, 0.2615, 0.4993], ["Al", 0.1715, 0.5472, 0.823], ["Al", 0.6891, 0.9341, 0.7194], ["Mg", 0.634, 0.5033, 0.7885], ["O", 0.7816, 0.5761, 0.8905], ["Al", 0.2309, 0.1056, 0.9077], ["Mg", 0.9334, 0.2126, 0.7618], ["Al", 0.2167, 0.7606, 0.6109], ["Al", 0.2224, 0.3429, 0.7823], ["Al", 0.148, 0.1198, 0.4918], ["O", 0.1211, 0.0752, 0.6603], ["O", 0.7897, 0.7304, 0.6505], ["Al", 0.1389, 0.1238, 0.6102], ["O", 0.0797, 0.1154, 0.8863], ["O", 0.8814, 0.3788, 0.4324], ["O", 0.2964, 0.4809, 0.6844], ["O", 0.782, 0.9651, 0.6753], ["Al", 0.8268, 0.3006, 0.8472], ["O", 0.7821, 0.4378, 0.8207], ["Al", 0.3596, 0.3501, 0.935], ["Al", 0.9419, 0.2215, 0.5913], ["O", 0.6192, 0.3317, 0.763], ["Mg", 0.2978, 0.9821, 0.55], ["Mg", 0.1045, 0.3007, 0.8776], ["O", 0.3812, 0.5828, 0.5367], ["O", 0.0347, 0.5863, 0.8406], ["O", 0.9413, 0.9135, 0.8042], ["Al", 0.9529, 0.9041, 0.7484], ["O", 0.3189, 0.5989, 0.8379], ["O", 0.8083, 0.5049, 0.9624], ["O", 0.7333, 0.7079, 0.4604], ["O", 0.5904, 0.7615, 0.5405], ["O", 0.9451, 0.3791, 0.875], ["O", 0.7021, 0.4575, 0.623], ["O", 0.4472, 0.4112, 0.8961], ["O", 0.9348, 0.2532, 0.957], ["Mg", 0.6984, 0.1641, 0.5809], ["O", 0.5068, 0.4265, 0.823], ["Mg", 0.6775, 0.6075, 0.5034], ["O", 0.5458, 0.2424, 0.5982], ["O", 0.9032, 0.1793, 0.8214], ["Al", 0.4621, 0.4496, 0.5107], ["O", 0.8328, 0.2777, 0.5559], ["O", 0.4721, 0.2472, 0.9525], ["O", 0.2969, 0.79, 0.6564], ["O", 0.7953, 0.8554, 0.7504], ["Al", 0.7422, 0.8732, 0.6327], ["O", 0.1462, 0.974, 0.5216], ["O", 0.5277, 0.6056, 0.6948], ["O", 0.498, 0.2812, 0.51], ["O", 0.0922, 0.1102, 0.982], ["O", 0.1239, 0.5012, 0.5383], ["O", 0.9153, 0.7339, 0.9608], ["Mg", 0.1486, 0.0777, 0.7639], ["O", 0.2918, 0.0941, 0.5968], ["O", 0.6765, 0.8656, 0.8339], ["O", 0.9792, 0.0552, 0.7359], ["Al", 0.5077, 0.2831, 0.7978], ["O", 0.3259, 0.7258, 0.7358], ["Mg", 0.7587, 0.4449, 0.5654], ["Al", 0.2608, 0.5156, 0.5654], ["O", 0.8811, 0.8782, 0.429], ["Mg", 0.4471, 0.9968, 0.7355], ["Al", 0.2696, 0.0921, 0.6801], ["O", 0.1161, 0.6188, 0.9843], ["O", 0.0517, 0.01, 0.4573], ["O", 0.3044, 0.3826, 0.4965], ["O", 0.8046, 0.8966, 0.5835], ["O", 0.5199, 0.51, 0.464], ["O", 0.5624, 0.636, 0.8618], ["Al", 0.3739, 0.2296, 0.4791], ["Mg", 0.2312, 0.3703, 0.6394], ["O", 0.1529, 0.0062, 0.8184], ["O", 0.2294, 0.3849, 0.8378], ["O", 0.4687, 0.8087, 0.9556], ["Mg", 0.8479, 0.3758, 0.9259], ["Al", 0.4879, 0.7102, 0.7332], ["O", 0.0668, 0.812, 0.6133], ["Mg", 0.3901, 0.2278, 0.5642], ["Al", 0.8027, 0.8312, 0.804], ["O", 0.2739, 0.0006, 0.9467], ["Mg", 0.2417, 0.5783, 0.7282], ["Mg", 0.6194, 0.4638, 0.876], ["Al", 0.4493, 0.6993, 0.8297], ["O", 0.1084, 0.2476, 0.7688], ["O", 0.2387, 0.1863, 0.4472], ["O", 0.6464, 0.6503, 0.9798], ["Al", 0.0873, 0.8663, 0.4879], ["O", 0.5933, 0.8958, 0.613], ["Al", 0.3093, 0.971, 0.8302], ["Mg", 0.5295, 0.4348, 0.5969], ["Mg", 0.7373, 0.319, 0.6573], ["O", 0.345, 0.8201, 0.5778], ["O", 0.3122, 0.4679, 0.9638], ["O", 0.42, 0.03, 0.6712], ["O", 0.5262, 0.6592, 0.7826], ["Al", 0.8833, 0.546, 0.8468], ["O", 0.3389, 0.3891, 0.5886], ["O", 0.3666, 0.8981, 0.4305], ["O", 0.8392, 0.5103, 0.5178], ["Mg", 0.9799, 0.8989, 0.5675], ["Mg", 0.6503, 0.614, 0.6492], ["Al", 0.7437, 0.9489, 0.9065], ["Mg", 0.5742, 0.1912, 0.8938], ["Mg", 0.379, 0.6167, 0.6555], ["Mg", 0.9528, 0.0825, 0.9295], ["O", 0.5008, 0.6218, 0.6114], ["Al", 0.6974, 0.7195, 0.863], ["O", 0.2335, 0.6029, 0.6089], ["O", 0.7293, 0.7888, 0.9106], ["O", 0.3957, 0.8388, 0.8495], ["O", 0.0387, 0.8106, 0.7148], ["O", 0.8088, 0.9977, 0.9547], ["O", 0.8196, 0.2449, 0.7131], ["O", 0.7174, 0.3053, 0.8893], ["Mg", 0.5549, 0.0026, 0.833], ["O", 0.63, 0.1245, 0.9887], ["O", 0.3021, 0.1385, 0.5172], ["Mg", 0.4788, 0.181, 0.6482], ["O", 0.5966, 0.0117, 0.8974], ["Mg", 0.9892, 0.6056, 0.5136], ["O", 0.1844, 0.7723, 0.4597], ["Mg", 0.9621, 0.7764, 0.661], ["Mg", 0.6141, 0.1489, 0.4935], ["O", 0.0584, 0.5005, 0.4623], ["O", 0.8767, 0.9998, 0.8808], ["Mg", 0.4158, 0.3565, 0.708], ["Al", 0.3773, 0.4536, 0.8516], ["O", 0.4157, 0.007, 0.793], ["Al", 0.989, 0.0364, 0.8417], ["O", 0.9941, 0.782, 0.5191], ["O", 0.3186, 0.2439, 0.6722], ["O", 0.4836, 0.1013, 0.4549], ["O", 0.0846, 0.281, 0.6116], ["Mg", 0.9095, 0.1053, 0.6795], ["Al", 0.4625, 0.6963, 0.5651], ["Al", 0.7875, 0.6602, 0.939], ["O", 0.2595, 0.009, 0.7258], ["O", 0.5523, 0.8518, 0.7193], ["O", 0.5563, 0.1825, 0.8342], ["O", 0.1797, 0.4961, 0.7727], ["Al", 0.1458, 0.4022, 0.4971], ["O", 0.83, 0.1909, 0.6293], ["O", 0.011, 0.0782, 0.5813], ["Mg", 0.8799, 0.3293, 0.4989], ["Al", 0.6652, 0.2246, 0.7273], ["Al", 0.6549, 0.8967, 0.5608], ["O", 0.3428, 0.0528, 0.8753], ["O", 0.239, 0.2639, 0.9164], ["O", 0.5782, 0.2791, 0.6854]]}, "definitions": "The barrier for holes is the channel's valence edge less the insulator's, and that for electrons is the insulator's conduction edge less the channel's. By our own rule, the glass's valence edge passes over one filled level for every 20 anions, which in oxides usually puts it 0.2 to 0.7 eV under the highest, and with nitrogen can put it further. Its conduction edge passes over up to as many empty levels that are spread over fewer than ten atoms.", "run_times": ["r²SCAN and HSE06 on the channel's crystal in our DFT code (8 atoms): 120 s on 16 vCPUs (Intel Xeon).", "melt, quench and vibrations of the glass with PET-MAD, 6 runs (126 atoms): 1,269 to 2,663 s each on 4 vCPUs (AMD EPYC, Intel Xeon).", "r²SCAN relaxation of the glass in our DFT code, 6 runs (126 atoms): 90 to 244 s each on 16 vCPUs (AMD EPYC, Intel Xeon).", "levels of the glass in our DFT code, once with HSE06 and twice with dielectric-dependent PBE0, 6 runs (126 atoms): 185 to 324 s each on 16 vCPUs (AMD EPYC).", "melt and quench of the insulator on the channel with PET-MAD, 10 runs (248 atoms): 538 to 3,860 s each on 16 vCPUs (AMD EPYC, Intel Xeon).", "r²SCAN relaxation of the stack in our DFT code, 10 runs (248 atoms): 122 to 525 s each on 16 vCPUs (AMD EPYC, Intel Xeon)."]}